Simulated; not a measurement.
{"formula": "Tl3MnPu2Se6", "space_group": "C2/m", "property": "relaxed structure and formation energy", "method": {"name": "r²SCAN+rVV10", "program": "dft", "known_error": "On compounds of Pa to Cm in our tests, with or without rVV10, it missed over 50 measured formation enthalpies by 0.07 to 0.08 eV per atom and 147 volumes by 2.2% on average."}, "notes": ["A learned potential took the relaxation's first steps, and DFT finished it. No distortion of lower symmetry was looked for, except any that an order of spins or orbitals brings, so the crystal may be unstable against one.", "The values with spin–orbit coupling rest on a further run, with no atom moved and the spins started along c. All the others leave it out. With Pa to Cm we haven't tested the coupling's effect on the formation energy against measurement, and it can differ much between functionals and between programs.", "The hull is built from a list of measured and predicted phases of these elements, in the same method. Most of those were relaxed by a learned potential and then loosely by DFT, which in a few left the potential's cell as it was.", "In our tests the cohesive energies of 22 transition metals missed by 0.4 eV per atom on average, and a compound carries its elements' errors in proportion.", "In our tests the cohesive energies of Th to Cm missed by up to 1 eV per atom.", "Without spin–orbit coupling, which lowers free atoms of Tl, Pb, Bi and Po, the cohesive energy is too high.", "The density takes Pu's mass number as 244.", "A label such as Tl1 counts that element's sites, in the structure's order.", "Our list of phases has no other structure of this formula, so none was compared.", "A partly filled 5f shell has several states in r²SCAN, and a calculation can end in one that is up to 0.1 eV per atom above the lowest, with another gap and another ranking of the magnetic orders.", "The moments on plutonium are the spins alone, without the orbital moment, which opposes the spin and is usually as large or larger. The real moments on plutonium, and their order, may be quite different, or they may vanish. With five 5f electrons plutonium's real moment is about 1 μB at most, and with six it is zero, so a larger spin here doesn't mean a larger real moment.", "Plutonium has no stable isotope, so this crystal is radioactive.", "Without a U, r²SCAN+rVV10 can turn an insulating sulfide or selenide with moments into a metal, as r²SCAN did GaV₄S₈ in our tests, though most such metals had no gap in HSE06 either.", "r²SCAN+rVV10 can give a metal moments that are too large, or that the real one lacks, and can choose the wrong order."], "caution": "Some of these results are doubtful; see the notes after them.", "structure": {"cell": {"a": 7.076, "b": 12.367, "c": 8.013, "beta": 107.6}, "sites": [["Tl", "2a", 0, 0, 0], ["Tl", "4g", 0, 0.3293, 0], ["Mn", "2d", 0, 0.5, 0.5], ["Pu", "4h", 0, 0.1657, 0.5], ["Se", "4i", 0.2454, 0, 0.7081], ["Se", "8j", 0.2269, 0.3402, 0.6997]], "relaxed_in": "r²SCAN+rVV10", "before_relaxation": {"source": "a calculated one from the Alexandria database", "space_group": "C2/m", "cell": {"a": 7.124, "b": 12.313, "c": 8.074, "beta": 107.13}, "sites": [["Tl", "2a", 0, 0, 0], ["Tl", "4g", 0, 0.3282, 0], ["Mn", "2d", 0, 0.5, 0.5], ["Pu", "4h", 0, 0.1661, 0.5], ["Se", "4i", 0.2467, 0, 0.7022], ["Se", "8j", 0.2246, 0.3409, 0.6968]]}}, "values": {"formation_energy_eV_per_atom": -1.135, "energy_above_hull_meV_per_atom": 19, "cohesive_energy_eV_per_atom": 3.98, "band_gap_eV": 0.0, "states_at_fermi_level_per_eV_per_atom": 0.27, "unenhanced_sommerfeld_coefficient_mJ_per_K2_per_mol_of_atoms": 0.65, "density_g_per_cm3": 8.1, "volume_Å3_per_atom": 27.85, "magnetic_order": "ferromagnetic", "kind_of_order_is_decided_in_this_method": false, "net_moment_μB_per_formula_unit": 14.0, "formation_energy_with_spin_orbit_eV_per_atom": -1.099, "band_gap_with_spin_orbit_eV": 0.0, "states_at_fermi_level_with_spin_orbit_per_eV_per_atom": 0.42, "dimensions_of_bonding": 3, "is_polar": false, "nearest_neighbours_Å": {"Mn–Se": 2.74, "Pu–Se": 2.86, "Tl–Se": 3.26}, "neighbours": {"Tl1": "6 Se (4 at 3.26 and 2 at 3.31 Å) [TlSe₆ octahedron, angles 75 to 105°]", "Tl2": "6 Se (2 at 3.26, 2 at 3.27 and 2 at 3.33 Å) [TlSe₆ octahedron, angles 75 to 104°]", "Mn": "6 Se (4 at 2.74 and 2 at 2.80 Å) [MnSe₆ octahedron]", "Pu": "6 Se (2 at 2.86 and 4 at 2.87 Å) [PuSe₆ octahedron, angles 83 to 94°]", "Se1": "1 Mn at 2.80 Å, 2 Pu at 2.87 Å and 3 Tl (2 at 3.26 and 1 at 3.31 Å)", "Se2": "1 Mn at 2.74 Å, 2 Pu at 2.86 and 2.87 Å and 3 Tl (1 at 3.26, 1 at 3.27 and 1 at 3.33 Å)"}, "lowest_mixture_of_other_formulas": [{"formula": "TlPuSe2", "space_group": "R-3m", "share_of_atoms": 0.667, "formation_energy_eV_per_atom": -1.394, "structure_is_from": "Alexandria"}, {"formula": "TlMnSe2", "space_group": "R-3m", "share_of_atoms": 0.333, "formation_energy_eV_per_atom": -0.674, "structure_is_from": "OQMD"}], "energy_above_that_mixture_meV_per_atom": 19}, "notes_on_the_results": {"notes": ["The states at the Fermi level are averaged over about 0.1 eV. Its bands overlap so little that this average may be what gives it most of them, so they and the Sommerfeld coefficient are only rough.", "Through its 6 Se, each Tl shares edges with 6 Tl, 2 Mn and 4 Pu, and corners with 2 Mn and 4 Pu. Through its 6 Se, Mn shares edges with 6 Tl and 6 Pu, and corners with 6 Tl. Through its 6 Se, Pu shares edges with 6 Tl, 3 Mn and 3 Pu, and corners with 6 Tl.", "The formation energy is relative to hcp Tl, antiferromagnetic δ-Mn (lower in r²SCAN+rVV10 than its usual form), distorted δ-Pu (not its usual form, antiferromagnetic in r²SCAN+rVV10, unlike the real metal) and trigonal Se.", "The magnetic order is undecided, since the lowest states are too close to rank with confidence.", "It has no gap, as the valence and conduction bands overlap, by at least 0.09 eV. r²SCAN puts the filled 5f levels of plutonium too high and the empty ones too low, which can close a gap, and then makes its magnetic order unreliable.", "With spin–orbit coupling it has no gap, as the valence and conduction bands, of both spins together, overlap by at least 0.07 eV. Without it there is none, as they overlap by at least 0.09 eV. The two overlaps come from different k-points, so a change in them needn't all be the coupling's."]}, "run_times": {"relaxation_and_ground_state": ["The learned potential PET-OMat, first guess at the structure, which DFT may not use (12 atoms): 8 s on 4 vCPUs (Intel Xeon).", "r²SCAN+rVV10 single point (12 atoms, 30 k-points, spin-polarised): 8.6 min on 4 vCPUs (Intel Xeon).", "r²SCAN+rVV10 single point, 14 runs (spin-polarised, light settings): from 23 s (12 atoms, 96 k-points) to 4.3 min (24 atoms, 48 k-points) on 16 vCPUs, summing to 20 min.", "r²SCAN+rVV10 relaxation, 3 runs (spin-polarised): from 1.8 min (12 atoms, 294 k-points, 2 steps) to 8.2 min (12 atoms, 108 k-points, 8 steps) on 16 vCPUs, summing to 18 min.", "r²SCAN+rVV10 single point with band energies, 4 runs (12 atoms, 294 k-points, spin-polarised): from 78 s to 5.5 min (both of those: bands at 20 k-points) on 16 vCPUs, summing to 12 min.", "r²SCAN+rVV10 single point with density of states (12 atoms, 4×4×4 k-mesh, 8×8×8 k-mesh for the density of states, spin-polarised): 42 s on 16 vCPUs (AMD EPYC).", "r²SCAN+rVV10+SOC single point with density of states (12 atoms, 4×4×4 k-mesh, 8×8×8 k-mesh for the density of states): 18 min on 16 vCPUs (Intel Xeon).", "r²SCAN+rVV10+SOC single point with band energies (12 atoms, 4×4×4 k-mesh, bands at 19 k-points): 12 min on 16 vCPUs (Intel Xeon).", "Together these used 22 vCPU-hours."]}}